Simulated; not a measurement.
{"formula": "YCd4O(BO3)3", "space_group": "Cm", "property": "surface energy and band edges", "of": {"face": "(0 1 0)", "termination": "O, with B at 1.12 Å beneath it as cut"}, "method": {"name": "r²SCAN on a slab, with HSE06 for the band edges that are marked so", "program": "dft", "known_error": "In our tests on ten faces, ionisation energies were on average 0.4 eV off in HSE06 and 0.8 in r²SCAN, and up to 1.1 and 1.7 too low (MgO), and seven faces' affinities 0.3 and 0.4 eV off on average, and up to 0.9 and 1.2; the surface energy is untested."}, "notes": ["The band edges are the crystal's own, and leave out the face's states in the gap.", "The cut isn't flat, but goes round some atoms.", "The slab is bare and stoichiometric. A learned potential (PET-OMat) chose its cut and starting positions, from which r²SCAN relaxed it, with its middle held. A reconstruction may have been missed.", "The remaining notes are on the crystal's structure and ground state.", "The gap in r²SCAN is typically 20 to 30% too narrow, by our tests."], "caution": "Some of these results are doubtful; see the notes after them.", "values": {"surface_energy_J_per_m2": 1.26, "ionisation_energy_eV": 8.53, "electron_affinity_eV": 5.87, "ionisation_energy_hse06_eV": 9.32, "electron_affinity_hse06_eV": 5.57, "gap_at_face_eV": 1.77, "filled_surface_states_above_valence_top_eV": 0.9, "tensile_surface_stress_averaged_over_directions_N_per_m": -0.5, "outer_atoms_move_out_from_slab_middle_A": {"O": -0.21}}, "structure": {"cell": {"a": 7.924, "b": 15.726, "c": 3.491, "beta": 99.99}, "sites": [["Y", "2a", 0.0006, 0, -0.0041], ["Cd", "4b", 0.1401, 0.3882, 0.3351], ["Cd", "4b", 0.2615, 0.184, 0.6337], ["B", "2a", 0.3693, 0, 0.7062], ["B", "4b", 0.4513, 0.3039, 0.0868], ["O", "2a", 0.195, 0, 0.5832], ["O", "2a", 0.8236, 0, 0.4231], ["O", "4b", 0.0879, 0.1417, 0.0681], ["O", "4b", 0.2901, 0.324, 0.8919], ["O", "4b", 0.4556, 0.0763, 0.7671], ["O", "4b", 0.476, 0.2323, 0.3129]], "relaxed_in": "r²SCAN", "starting_structure": "a measured one from the Crystallography Open Database", "slab": {"atoms": 54, "thickness_A": 23.6, "surface_cell": {"a": 3.49, "b": 7.92, "gamma": 100.0}}}, "ground_state": {"method": "r²SCAN", "program": "dft", "energy_above_hull_meV_per_atom": 5, "magnetic_order": "none"}, "notes_on_the_results": {"notes": ["The surface stress isn't converged with thickness: a thinner slab gives -0.2 N/m.", "The cut breaks 22.0 Cd–O (2.29 to 2.37 Å) bonds per nm², besides 7.3 Cd–O (2.77 Å) contacts, for the two new faces together."]}, "run_times": {"this_property": ["The learned potential PET-OMat, first guess at the structure, which DFT may not use (18 atoms): 16 s on 4 vCPUs (AMD EPYC).", "The learned potential PET-OMat, screening and relaxations of candidate slabs, 5 runs (at most 128 atoms): from 2.1 min (1 face) to 8.7 min (12 faces) on 16 vCPUs (AMD EPYC), summing to 28 min.", "r²SCAN single point, 12 runs: from 14 s (36 atoms, 18 k-points, cell with vacuum) to 5.7 min (108 atoms, 42 k-points, cell with vacuum) on 16 vCPUs (AMD EPYC), summing to 19 min.", "r²SCAN single point, 6 runs: from 19 s (18 atoms, 63 k-points) to 29 s (18 atoms, 81 k-points) on 4 vCPUs (AMD EPYC), summing to 2.4 min.", "r²SCAN relaxation in a fixed cell, 2 runs (15 k-points, cell with vacuum): 34 s (36 atoms, 7 steps) and 51 s (54 atoms, 9 steps) on 16 vCPUs (AMD EPYC).", "r²SCAN single point with band energies (54 atoms, 18 k-points, bands at 38 k-points, cell with vacuum): 73 s on 16 vCPUs (AMD EPYC).", "r²SCAN single point with band energies, 2 runs (18 atoms, bands at 1 k-point): 16 s (45 k-points) and 18 s (48 k-points) on 4 vCPUs (AMD EPYC).", "HSE06 single point with band energies (18 atoms, 48 k-points, bands at 1 k-point): 16 s on 16 vCPUs (AMD EPYC).", "HSE06 single point (36 atoms, 8 k-points, cell with vacuum): 64 s on 16 vCPUs (AMD EPYC).", "Together these used 14 vCPU-hours.", "These runs were for 5 cuts of its faces together."]}}